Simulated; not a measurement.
{"material": "Pd(111) on ZrO₂(101) (tetragonal zirconia structure)", "family": "metal films on oxides and halides", "design": {"metal": "Pd(111)", "substrate": "t-ZrO2(101)"}, "interface": "Pd(111) on ZrO₂(101) (tetragonal zirconia structure)", "metal_structure": "fcc", "model": "A clean film on a clean face, at 0 K. It is strained to a common cell with at least six of its atoms to a layer, and never to a smaller one or a multiple of that, even where the two lattices match, so it usually meets the face at many different sites. The work of adhesion is the work to part them, or twice the metal's surface energy if that is less. The contact angle follows from it by the Young–Dupré equation.", "method": "r²SCAN+rVV10 with PAW at 450 eV, in the DFT code. The learned potential PET-MAD searched for the face's reconstruction and the film's placing, and DFT relaxed the lowest that it found, with the ceramic's lower half held and the film's outer layers rigid. There is no dipole correction. Each material's crystal and surface energy, and an insulator's band edges, were calculated once beforehand, and aren't among this design's timed runs.", "check_against_measurements": {"summary": "The work of adhesion was compared with published wetting, mostly read at second hand (Harding 1970, Ogino 1973, Li 1992, Gladkikh 2015, and others). Nearly all is of liquid drops, whose works were divided by 0.78, the median ratio of the liquids' measured tensions to the calculated surface energies. On 46 pairs, changes were 0.73 J/m² off, against 0.84 for predicting none, but changes of substrate alone were no better than predicting none, and Fe, Co and Ni on silica came out about 1 J/m² too low. So the least change is supported only for a change of metal. A single contact angle, fitted to all pairs, does better, at 0.60. Pairs that reacted in the laboratory were left out, though some are allowed here, such as Ti on MgO. The angle was not scored, and the height and the barrier are unchecked. Three pairs that were found later, on Y₂O₃ and BaTiO₃, were missed by 0.4 to 0.6 J/m², and leave those figures nearly as they are. Only 16 of the listed crystals were compared, so the rest are unchecked, as are films of Sb, Bi and compounds.", "properties": {"work of adhesion": {"bar": "missed, with an error in a change of 0.73 J/m² where at most 0.45 was allowed, and 73% of signs right where 80% were needed", "least_change_taken_as_resolved": "0.8 J/m²"}}, "failed": {"a work of adhesion's change between two substrates": "an error in a change of 0.68 J/m², against a bar of 0.45 and 0.60 for predicting no change"}}, "work_of_adhesion_J_per_m2": 1.33, "work_to_part_J_per_m2": 1.33, "work_to_part_before_sides_relax_J_per_m2": 1.54, "work_to_part_by_PET_MAD_J_per_m2": 0.96, "contact_angle_degrees": 107, "metal_surface_energy_J_per_m2": 1.89, "ceramic_surface_energy_mean_of_both_faces_J_per_m2": 1.48, "first_layer_above_highest_ceramic_atom_angstrom": 2.0, "first_layer_to_nearest_ceramic_atom": {"Pd–O": {"least_angstrom": 2.09, "mean_angstrom": 2.59}, "Pd–Zr": {"least_angstrom": 2.7, "mean_angstrom": 3.15}}, "area_angstrom2": 45.4, "film_principal_strains": [0.0025, -0.0129], "angle_as_laid_between_film_shortest_in_plane_bond_and_face_shortest_repeat_degrees": 19.4, "k_mesh": [4, 4, 1], "electron_barrier_with_HSE06_edges_eV": 2.5, "ceramic_HSE06_gap_on_its_mesh_eV": 5.71, "barrier_range_over_the_middle_atoms_eV": 0.58, "barrier_definition": "The bulk's HSE06 conduction edge, lined up on the electrostatic potential at the slab's middle atoms, less the slab's r²SCAN+rVV10 Fermi level. The range is the span of those atoms' line-ups. That span is between single sites of a thin, relaxed slab, and isn't the mean's error. In 101 test designs the innermost atoms alone moved the mean by at most about 0.25 eV.", "bulk_HSE06_and_r2SCAN_edges_seconds_on_16_CPUs": 43, "structure_relaxed_by_PET_MAD": {"cell_angstrom": [[0.0, -7.187, 0.0], [6.321, -3.593, 0.0], [0.0, 0.0, 27.472]], "elements": ["O", "O", "O", "O", "Zr", "Zr", "Zr", "Zr", "O", "O", "O", "O", "O", "O", "O", "O", "Zr", "Zr", "Zr", "Zr", "O", "O", "O", "O", "O", "O", "O", "O", "Zr", "Zr", "Zr", "Zr", "O", "O", "O", "O", "Pd", "Pd", "Pd", "Pd", "Pd", "Pd", "Pd", "Pd", "Pd", "Pd", "Pd", "Pd", "Pd", "Pd", "Pd", "Pd", "Pd", "Pd", "Pd", "Pd", "Pd", "Pd", "Pd", "Pd", "Pd", "Pd", "Pd", "Pd"], "positions_angstrom": [[5.3, -5.202, 5.5], [5.3, -8.796, 5.5], [1.806, -7.143, 5.751], [1.806, -3.549, 5.751], [0.832, -5.314, 6.36], [0.832, -1.721, 6.36], [4.074, -7.261, 6.455], [4.074, -3.668, 6.455], [3.239, -5.397, 7.049], [3.239, -8.99, 7.049], [5.955, -7.078, 7.276], [5.955, -3.484, 7.276], [1.065, -5.293, 8.438], [1.065, -1.7, 8.438], [3.822, -7.187, 8.737], [3.822, -3.594, 8.737], [2.968, -5.39, 9.327], [2.968, -1.797, 9.327], [6.129, -7.187, 9.327], [6.129, -3.594, 9.327], [5.238, -5.377, 9.807], [5.277, -8.974, 10.025], [1.693, -7.066, 10.22], [1.692, -3.567, 10.221], [3.188, -5.32, 11.48], [3.09, -8.92, 11.367], [5.834, -7.085, 11.703], [5.872, -3.662, 11.706], [5.008, -5.38, 12.487], [5.024, -8.977, 12.251], [1.85, -7.156, 12.268], [1.874, -3.567, 12.269], [0.913, -5.354, 12.788], [1.021, -1.791, 12.995], [3.715, -7.26, 13.184], [3.776, -3.379, 13.168], [5.844, -7.926, 15.148], [4.947, -5.359, 15.209], [4.028, -10.017, 15.166], [3.17, -7.399, 15.186], [8.54, -8.456, 15.198], [7.616, -13.038, 15.126], [6.729, -10.486, 15.165], [5.502, -9.477, 17.444], [4.632, -6.912, 17.486], [3.702, -4.348, 17.485], [2.811, -8.96, 17.428], [8.234, -9.998, 17.463], [7.326, -7.404, 17.447], [6.429, -12.028, 17.474], [5.205, -11.024, 19.725], [4.302, -8.457, 19.725], [3.399, -5.89, 19.725], [2.496, -3.324, 19.725], [7.914, -11.537, 19.725], [7.011, -8.97, 19.725], [6.108, -6.404, 19.725], [5.807, -7.944, 21.972], [4.904, -5.377, 21.972], [4.001, -9.997, 21.972], [3.098, -7.43, 21.972], [8.516, -8.457, 21.972], [7.613, -13.077, 21.972], [6.71, -10.51, 21.972]]}, "structure_relaxed_by_DFT": {"cell_angstrom": [[0.0, -7.187, 0.0], [6.321, -3.593, 0.0], [0.0, 0.0, 27.472]], "elements": ["O", "O", "O", "O", "Zr", "Zr", "Zr", "Zr", "O", "O", "O", "O", "O", "O", "O", "O", "Zr", "Zr", "Zr", "Zr", "O", "O", "O", "O", "O", "O", "O", "O", "Zr", "Zr", "Zr", "Zr", "O", "O", "O", "O", "Pd", "Pd", "Pd", "Pd", "Pd", "Pd", "Pd", "Pd", "Pd", "Pd", "Pd", "Pd", "Pd", "Pd", "Pd", "Pd", "Pd", "Pd", "Pd", "Pd", "Pd", "Pd", "Pd", "Pd", "Pd", "Pd", "Pd", "Pd"], "positions_angstrom": [[5.3, -5.202, 5.5], [5.3, -8.796, 5.5], [1.806, -7.143, 5.751], [1.806, -3.549, 5.751], [0.832, -5.314, 6.36], [0.832, -1.721, 6.36], [4.074, -7.261, 6.455], [4.074, -3.668, 6.455], [3.239, -5.397, 7.049], [3.239, -8.99, 7.049], [5.955, -7.078, 7.276], [5.955, -3.484, 7.276], [1.065, -5.293, 8.438], [1.065, -1.7, 8.438], [3.822, -7.187, 8.737], [3.822, -3.594, 8.737], [2.968, -5.39, 9.327], [2.968, -1.797, 9.327], [6.129, -7.187, 9.327], [6.129, -3.594, 9.327], [5.236, -5.377, 9.798], [5.27, -8.975, 9.999], [1.699, -7.082, 10.207], [1.698, -3.561, 10.212], [3.188, -5.321, 11.454], [3.1, -8.922, 11.363], [5.828, -7.096, 11.667], [5.868, -3.654, 11.677], [5.013, -5.384, 12.467], [5.03, -8.972, 12.236], [1.848, -7.17, 12.253], [1.892, -3.577, 12.257], [0.921, -5.358, 12.75], [1.007, -1.802, 12.944], [3.718, -7.237, 13.156], [3.787, -3.394, 13.143], [5.856, -7.934, 15.15], [4.963, -5.358, 15.166], [4.047, -10.023, 15.15], [3.188, -7.396, 15.17], [8.537, -8.447, 15.201], [7.626, -13.036, 15.111], [6.755, -10.479, 15.168], [5.504, -9.476, 17.429], [4.627, -6.909, 17.464], [3.712, -4.348, 17.463], [2.812, -8.962, 17.402], [8.235, -9.996, 17.45], [7.328, -7.407, 17.436], [6.431, -12.036, 17.452], [5.203, -11.03, 19.696], [4.3, -8.463, 19.696], [3.397, -5.897, 19.696], [2.494, -3.33, 19.696], [7.912, -11.544, 19.696], [7.009, -8.977, 19.696], [6.106, -6.41, 19.696], [5.805, -7.95, 21.943], [4.902, -5.383, 21.943], [3.999, -10.003, 21.943], [3.096, -7.437, 21.943], [8.514, -8.463, 21.943], [7.611, -13.084, 21.943], [6.708, -10.517, 21.943]]}, "run_times": ["search of a film's placings with PET-MAD (64 atoms): 73 s on 16 vCPUs (AMD EPYC).", "r²SCAN+rVV10 relaxation of a slab, 5 runs (28 to 64 atoms): 33 to 190 s each on 16 vCPUs (AMD EPYC, Intel Xeon).", "r²SCAN+rVV10 levels of a slab (64 atoms): 43 s on 16 vCPUs (AMD EPYC)."]}